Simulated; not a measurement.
{"formula": "Sc(IO3)3", "space_group": "R-3", "property": "spin–orbit splittings at the band edges", "method": {"name": "r²SCAN with spin–orbit coupling", "program": "dft", "known_error": "In our tests on 11 semiconductors with no atom heavier than tellurium, r²SCAN's split-off energies were typically 5% under the measured ones (in Carrier and Wei, arXiv:cond-mat/0403409), while its gaps are usually too narrow, and its spin splittings have had only one test against measurement (Sakano et al., arXiv:1205.3005)."}, "notes": ["The bands, and so the gap, were made self-consistent with spin–orbit coupling, with no atom moved.", "The crystal has an inversion, which with time reversal keeps every level twofold, so no band's spins are split.", "Coordinates of k are in the reciprocal axes of the conventional cell.", "The remaining notes are on the crystal's structure and ground state.", "The gap in r²SCAN+rVV10 is typically 20 to 30% too narrow, by our tests."], "structure": {"cell": {"a": 9.724, "c": 13.904}, "sites": [["Sc", "6c", 0, 0, 0.1752], ["I", "18f", 0.0043, 0.296, 0.5816], ["O", "18f", 0.0247, 0.7558, 0.5456], ["O", "18f", 0.0267, 0.1835, 0.2669], ["O", "18f", 0.0363, 0.195, 0.9073]], "relaxed_in": "r²SCAN+rVV10", "starting_structure": "a measured one from the Crystallography Open Database"}, "values": {"r²SCAN_gap_without_the_coupling_eV": 4.28, "r²SCAN_gap_with_the_coupling_eV": 4.22, "valence_top_at": "near k = (0.08, 0.42, 0.67)", "conduction_bottom_at": "zone-boundary point k = (0, 0, 1.5)", "valence_spin_splitting_meV": 0, "valence_spin_splitting_coefficient_α_eV_Å": 0, "conduction_spin_splitting_meV": 0, "conduction_spin_splitting_coefficient_α_eV_Å": 0}, "measured": ["Measured on Sc(IO3)3 (P63): band gap 4.52 eV (UV-vis-NIR optical absorption edge)."], "ground_state": {"method": "r²SCAN+rVV10", "program": "dft", "energy_above_hull_meV_per_atom": 0, "magnetic_order": "none"}, "notes_on_the_results": {"notes": ["Without the coupling, neither edge is a threefold level that lies clear of the other bands, so no split-off energy is given."]}, "run_times": {"this_property": ["r²SCAN single point (26 atoms, 32 k-points): 13 s on 4 vCPUs (AMD EPYC).", "r²SCAN single point (26 atoms, 108 k-points): 10 s on 16 vCPUs (AMD EPYC).", "r²SCAN single point with band energies, 3 runs (26 atoms, 32 k-points): from 10 s (bands at 30 k-points) to 15 s (bands at 55 k-points) on 16 vCPUs (AMD EPYC), summing to 39 s.", "r²SCAN+SOC single point with band energies (26 atoms, 32 k-points, with a search for the band edges over many further k-points): 21 s on 16 vCPUs (AMD EPYC).", "Together these used 20 vCPU-minutes."]}}